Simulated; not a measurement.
{"material": "amorphous SiO₂/largely crystalline HfO₂ with an oxide layer of 75% Li and 25% Th", "family": "dipole layers between amorphous silica and largely crystalline hafnia", "design": {"dopant": "Th", "codopant": "Li", "share": 75}, "added_cations_1e14_per_cm2": {"Li": 5.44, "Th": 1.81}, "method": "Learned potentials made this structure. NEP89 quenched the two films, and PET-MAD relaxed them, and then, with every mass set to 25 u, melted the middle of the stack at 5000 K, held it at 3200 K for 4.5 ps, cooled it to 1400 K in 9 ps and then to 100 K, and relaxed it. r²SCAN at 500 eV (PAW, Γ point, dipole correction) then relaxed it for up to 12 steps, towards 0.12 eV/Å. Atoms tagged 0 stayed where the potentials put them, and those tagged 2 moved as one body. The undoped stacks' and crystalline oxides' values were calculated beforehand in the DFT code, with the same PAW files. A threshold shift is the vacuum step of a blank, which is the same stack with a layer of HfO₂, less this stack's.", "check_against_measurements": "This method missed its check: for six elements, differences between mean shifts were 0.32 V off, where 0.25 was allowed and predicting no change gives 0.44. That supports a large change's direction, and not its size. The other quantities are unchecked. No measured shift was compared for Li. No measured shift was compared for Th.", "limits": "There is no silicon channel, gate metal or fixed charge, and the layer was put at the interface by hand. The potentials have no explicit long-range electrostatics. PET-MAD's energies favour large dipoles more than r²SCAN's do, so it probably exaggerates differences between layers. The slab's free faces can set its gap. The melt's height is fixed by an assumed volume for each oxide, which the added thickness mostly repeats.", "note": "This is one small glass. Its step scatters from glass to glass by 0.6 to 1.2 V, depending on the layer, so only the mean of many is a prediction. A state's shares are as the DFT code divides it among the atoms, and another division would give other shares.", "zero_of_the_shifts": "The blank only adds HfO₂ to HfO₂, which should shift nothing, yet its vacuum step lies 0.26 ± 0.05 V from that of the stack with no layer, for an unknown cause. So the zero of these shifts is unsure by about that much, and those from the blank were mostly more negative than the measured ones.", "threshold_shift_of_all_cells_V": {"mean": -0.895, "standard_error": 0.072, "cells": 128, "mean_from_the_stack_with_no_layer": -0.631}, "r2SCAN": {"vacuum_step_hafnia_less_silica_eV": 0.209, "slab_gap_eV": 3.687, "highest_filled_state_shares": {"Si": 0.0, "O": 0.95, "Hf": 0.05, "Li": 0.0, "Th": 0.0}, "lowest_empty_state_shares": {"Si": 0.35, "O": 0.61, "Hf": 0.0, "Li": 0.04, "Th": 0.0}, "threshold_shift_V": -1.835, "largest_force_left_eV_per_angstrom": 0.05, "dopants": {"Li": {"effective_coordination_number": 3.44, "oxygen_bond_angstrom": 1.99, "share_of_its_oxygens_on_Si": 0.7, "share_of_its_oxygens_on_Hf": 0.5}, "Th": {"effective_coordination_number": 5.57, "oxygen_bond_angstrom": 2.345, "share_of_its_oxygens_on_Si": 0.67, "share_of_its_oxygens_on_Hf": 0.5}}, "Si_O_Si_bridges": 41, "oxygens_on_one_Si": 14, "O_O_bonds": 0}, "structure_from_the_learned_potentials": {"cell_angstrom": [10.5, 10.5, 28.0], "elements": "Si Si O O Si O O Si O Si Si Si O O O O Si Si O O O O Si O O O O O Si O Si O O O O O Si O Si O Si O O O O O O O O O Si O Si Si Si Si O Si O O O O O Si Si O O O O O O Si O O O O O O Hf O O O O O Hf O O Hf O Hf O O Hf O O O Hf Hf O Hf Hf O O Hf O O O O Hf Hf O Hf Hf Hf O O O O Hf O O O O O O O Hf O Hf Hf O O Hf O O O O Hf Hf Hf O Hf O O O O Li Li Th Th O Li O Li O O Li O Li", "tags": "100111101110010111010010101001011010100111000111111010001110000100111010112212212112222221111121121222211212222121211112221111112122212121211122111111111111111", "positions_angstrom": [[7.378, 4.427, 12.354], [10.06, 7.42, 6.356], [2.42, 7.739, 7.494], [3.302, 7.9, 9.784], [5.614, 0.939, 12.235], [0.821, 3.466, 9.593], [4.156, 1.066, 11.558], [6.4, 3.985, 6.902], [3.73, 7.98, 15.156], [1.87, 3.832, 13.393], [6.758, 2.656, 14.328], [7.18, 6.887, 6.05], [9.618, 8.591, 7.408], [2.492, 10.173, 13.075], [2.889, 2.609, 8.418], [0.536, 9.362, 9.684], [0.84, 4.671, 10.68], [6.677, 4.612, 9.588], [6.654, 5.325, 5.96], [10.041, 5.517, 10.215], [2.307, 5.9, 5.699], [6.117, 7.909, 5.319], [2.638, 0.939, 12.109], [0.992, 3.598, 6.893], [2.248, 5.54, 10.655], [8.722, 7.001, 5.49], [9.196, 7.839, 10.852], [6.251, 1.048, 8.466], [8.091, 9.01, 7.773], [2.223, 2.236, 13.036], [3.432, 8.661, 8.345], [1.836, 0.839, 10.695], [3.222, 4.694, 13.381], [0.709, 1.144, 8.34], [7.255, 3.766, 10.83], [4.889, 4.062, 7.472], [8.769, 6.3, 10.822], [2.571, 5.163, 8.173], [4.986, 8.916, 5.944], [10.307, 9.713, 12.305], [1.509, 0.094, 9.295], [7.942, 3.282, 13.36], [0.806, 8.001, 5.452], [0.138, 6.085, 7.117], [6.625, 2.439, 6.321], [7.125, 1.228, 15.056], [6.726, 0.937, 11.037], [4.931, 4.51, 9.746], [5.638, 2.214, 13.225], [7.325, 6.135, 9.938], [2.707, 7.08, 11.071], [2.778, 10.134, 8.337], [0.053, 8.716, 11.093], [1.266, 2.675, 8.227], [3.678, 4.028, 8.539], [6.469, 0.862, 6.842], [5.968, 5.104, 12.713], [3.883, 8.831, 16.535], [5.757, 10.041, 13.06], [7.447, 4.266, 8.102], [7.717, 10.283, 6.785], [4.834, 8.659, 7.55], [3.55, 8.438, 5.258], [6.476, 10.493, 9.731], [1.484, 5.181, 6.947], [7.299, 7.582, 7.535], [0.772, 4.2, 12.228], [7.78, 9.547, 9.256], [1.307, 7.756, 11.604], [5.354, 0.035, 5.917], [5.41, 9.374, 10.096], [2.321, 7.546, 5.88], [4.445, 8.034, 17.832], [7.723, 2.46, 17.21], [3.56, 4.231, 22.691], [6.005, 7.725, 22.739], [4.96, 10.063, 16.168], [6.325, 5.973, 20.927], [7.442, 0.726, 21.207], [2.546, 2.335, 16.852], [3.604, 5.97, 20.731], [7.96, 4.255, 18.996], [6.657, 7.582, 14.747], [8.858, 9.473, 20.73], [7.442, 4.224, 21.213], [8.812, 7.726, 22.688], [3.558, 0.726, 22.682], [2.193, 7.722, 21.209], [6.0, 0.721, 22.732], [1.437, 4.179, 16.959], [5.071, 4.324, 18.849], [0.564, 0.563, 15.451], [8.775, 9.3, 18.522], [10.156, 7.742, 19.075], [8.806, 0.728, 22.683], [2.251, 9.304, 16.861], [8.666, 7.434, 15.47], [10.106, 5.973, 22.316], [2.328, 7.4, 19.118], [2.193, 4.225, 21.213], [4.858, 9.471, 22.31], [6.324, 2.476, 20.925], [1.078, 9.474, 20.929], [6.416, 4.235, 17.276], [7.584, 7.696, 19.073], [6.004, 4.22, 22.742], [1.296, 3.801, 14.916], [8.852, 2.479, 20.731], [4.855, 5.972, 22.318], [2.19, 0.725, 21.211], [3.603, 2.481, 20.732], [8.851, 6.123, 18.638], [7.445, 7.723, 21.212], [3.848, 2.462, 18.597], [1.074, 5.973, 20.922], [10.072, 0.415, 18.37], [7.932, 5.951, 16.814], [5.201, 2.557, 17.049], [9.011, 2.286, 18.661], [8.81, 4.231, 22.688], [3.606, 9.471, 20.726], [1.073, 2.474, 20.921], [0.136, 2.768, 17.635], [7.459, 9.688, 16.92], [2.436, 6.026, 16.878], [2.486, 4.232, 18.82], [1.063, 7.455, 17.643], [10.332, 7.136, 14.55], [10.105, 9.473, 22.318], [3.841, 6.018, 18.433], [0.755, 7.721, 22.738], [0.749, 0.725, 22.74], [4.855, 2.474, 22.318], [5.034, 5.644, 16.713], [0.753, 4.221, 22.739], [6.302, 3.939, 15.196], [3.562, 7.724, 22.681], [6.314, 0.877, 17.397], [10.104, 2.474, 22.316], [6.627, 9.598, 14.825], [7.674, 0.664, 19.073], [1.286, 0.794, 17.407], [6.329, 9.472, 20.919], [8.852, 5.976, 20.73], [4.99, 0.762, 18.817], [2.34, 0.976, 19.077], [6.276, 7.815, 9.445], [4.696, 9.443, 19.249], [4.788, 6.047, 14.48], [0.799, 9.166, 14.202], [3.901, 7.062, 12.134], [4.319, 4.966, 11.717], [8.456, 5.657, 12.267], [4.711, 8.842, 11.791], [8.618, 9.339, 14.571], [9.833, 8.451, 16.8], [9.059, 0.626, 15.354], [0.05, 5.61, 17.605], [1.911, 1.883, 14.938]]}, "structure_after_r2SCAN": {"cell_angstrom": [10.5, 10.5, 28.0], "elements": "Si Si O O Si O O Si O Si Si Si O O O O Si Si O O O O Si O O O O O Si O Si O O O O O Si O Si O Si O O O O O O O O O Si O Si Si Si Si O Si O O O O O Si Si O O O O O O Si O O O O O O Hf O O O O O Hf O O Hf O Hf O O Hf O O O Hf Hf O Hf Hf O O Hf O O O O Hf Hf O Hf Hf Hf O O O O Hf O O O O O O O Hf O Hf Hf O O Hf O O O O Hf Hf Hf O Hf O O O O Li Li Th Th O Li O Li O O Li O Li", "tags": "100111101110010111010010101001011010100111000111111010001110000100111010112212212112222221111121121222211212222121211112221111112122212121211122111111111111111", "positions_angstrom": [[7.331, 4.331, 12.337], [10.06, 7.42, 6.356], [2.42, 7.739, 7.494], [3.265, 7.861, 9.765], [5.552, 0.836, 12.159], [0.753, 3.456, 9.549], [4.139, 1.062, 11.404], [6.4, 3.985, 6.902], [3.417, 7.772, 14.99], [1.778, 3.664, 13.324], [6.707, 2.465, 14.245], [7.18, 6.887, 6.05], [9.618, 8.591, 7.408], [2.635, 10.006, 12.888], [2.889, 2.609, 8.418], [0.497, 9.334, 9.691], [0.761, 4.62, 10.665], [6.669, 4.588, 9.592], [6.654, 5.325, 5.96], [9.963, 5.484, 10.236], [2.307, 5.9, 5.699], [6.117, 7.909, 5.319], [2.655, 0.847, 12.017], [0.992, 3.598, 6.893], [2.176, 5.466, 10.617], [8.722, 7.001, 5.49], [9.151, 7.816, 10.884], [6.251, 1.048, 8.466], [8.091, 9.01, 7.773], [2.177, 2.084, 12.974], [3.432, 8.661, 8.345], [1.784, 0.823, 10.653], [3.111, 4.548, 13.303], [0.709, 1.144, 8.34], [7.285, 3.716, 10.791], [4.889, 4.062, 7.472], [8.711, 6.278, 10.863], [2.571, 5.163, 8.173], [4.986, 8.916, 5.944], [10.374, 9.617, 12.386], [1.473, 0.062, 9.275], [7.896, 3.177, 13.327], [0.806, 8.001, 5.452], [0.138, 6.085, 7.117], [6.625, 2.439, 6.321], [7.106, 1.0, 14.842], [6.733, 0.86, 11.027], [4.918, 4.48, 9.741], [5.571, 2.111, 13.135], [7.279, 6.119, 9.96], [2.664, 6.995, 11.02], [2.778, 10.134, 8.337], [0.025, 8.686, 11.116], [1.266, 2.675, 8.227], [3.678, 4.028, 8.539], [6.469, 0.862, 6.842], [5.896, 4.957, 12.654], [3.656, 8.586, 16.401], [5.626, 9.92, 12.944], [7.447, 4.266, 8.102], [7.717, 10.283, 6.785], [4.834, 8.659, 7.55], [3.55, 8.438, 5.258], [6.454, 10.462, 9.71], [1.484, 5.181, 6.947], [7.299, 7.582, 7.535], [0.682, 4.063, 12.172], [7.768, 9.526, 9.252], [1.266, 7.668, 11.563], [5.354, 0.035, 5.917], [5.361, 9.351, 10.024], [2.321, 7.546, 5.88], [4.207, 7.758, 17.666], [7.449, 2.152, 17.092], [3.289, 3.908, 22.523], [5.734, 7.402, 22.571], [4.708, 9.81, 16.009], [6.054, 5.65, 20.759], [7.171, 0.402, 21.039], [2.312, 2.055, 16.711], [3.333, 5.647, 20.563], [7.697, 3.968, 18.818], [6.446, 7.356, 14.603], [8.588, 9.15, 20.562], [7.172, 3.902, 21.045], [8.542, 7.403, 22.52], [3.288, 0.403, 22.514], [1.922, 7.4, 21.04], [5.729, 0.398, 22.564], [1.196, 3.894, 16.844], [4.8, 3.99, 18.738], [0.532, 0.248, 15.212], [8.515, 8.992, 18.348], [9.908, 7.434, 18.908], [8.536, 0.404, 22.515], [2.015, 9.018, 16.695], [8.597, 7.188, 15.23], [9.836, 5.65, 22.148], [2.081, 7.093, 18.945], [1.923, 3.902, 21.045], [4.587, 9.148, 22.142], [6.053, 2.152, 20.756], [0.808, 9.151, 20.761], [6.171, 3.905, 17.203], [7.326, 7.394, 18.904], [5.733, 3.897, 22.574], [1.134, 3.581, 14.8], [8.581, 2.156, 20.562], [4.585, 5.649, 22.15], [1.919, 0.402, 21.043], [3.332, 2.158, 20.564], [8.599, 5.835, 18.452], [7.174, 7.4, 21.044], [3.582, 2.143, 18.448], [0.804, 5.65, 20.754], [9.814, 0.111, 18.213], [7.795, 5.755, 16.593], [4.948, 2.258, 16.905], [8.76, 1.949, 18.497], [8.54, 3.908, 22.52], [3.336, 9.148, 20.558], [0.802, 2.151, 20.753], [-0.121, 2.446, 17.451], [7.194, 9.407, 16.749], [2.23, 5.711, 16.727], [2.224, 3.923, 18.683], [0.811, 7.142, 17.479], [10.414, 6.954, 14.51], [9.835, 9.15, 22.15], [3.587, 5.71, 18.307], [0.484, 7.398, 22.57], [0.478, 0.402, 22.572], [4.584, 2.151, 22.149], [4.867, 5.39, 16.652], [0.483, 3.898, 22.571], [6.168, 3.702, 15.128], [3.292, 7.401, 22.513], [6.052, 0.572, 17.276], [9.834, 2.151, 22.147], [6.505, 9.371, 14.703], [7.413, 0.343, 18.916], [1.005, 0.534, 17.235], [6.058, 9.149, 20.751], [8.582, 5.652, 20.562], [4.73, 0.448, 18.684], [2.073, 0.654, 18.894], [6.285, 7.794, 9.464], [4.453, 9.119, 19.115], [4.699, 5.839, 14.453], [1.129, 8.831, 14.14], [3.842, 6.944, 12.087], [4.247, 4.864, 11.683], [8.377, 5.615, 12.303], [4.596, 8.763, 11.754], [8.417, 9.024, 14.358], [9.584, 8.18, 16.664], [9.11, 0.317, 14.58], [-0.169, 5.299, 17.481], [1.795, 1.664, 14.836]]}, "run_times": ["melt and quench of 2 cells with the learned potential PET-MAD, 64 runs (159 atoms): 2,558 to 6,768 s each on 4 vCPUs (AMD EPYC, Intel Xeon).", "r²SCAN relaxation, 128 runs (159 atoms): 116 to 1,027 s each on 16 vCPUs (AMD EPYC, Intel Xeon).", "HSE06 single point, 4 runs (159 atoms): 545 to 753 s each on 16 vCPUs (Intel Xeon)."]}